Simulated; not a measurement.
{"formula": "Ag2CdGeSe4", "space_group": "I-42m", "property": "refractive index and optical absorption", "method": {"name": "r²SCAN+rVV10 by independent particles, moved to HSE06's gap, without excitons, local fields, phonons or spin–orbit coupling", "program": "dft", "known_error": "In our tests on 54 crystals with direct gaps over 1.2 eV, it missed the refractive index measured below the gap by 3% on average, while Abbe numbers were about a quarter too high, and absorption near the edge was often only half the measured."}, "notes": ["The onsets share the error of HSE06's gap. In our tests on 80 compounds of Cu or Ag, HSE06 missed the measured gap by 0.35 eV on average, and was usually too narrow.", "The remaining notes are on the crystal's structure and ground state.", "r²SCAN+rVV10 puts Cu's and Ag's filled d levels too high, so such a compound's gap is typically 0.6 to 1.1 eV too narrow, and can close."], "caution": "Some of these results are doubtful; see the notes after them.", "values": {"refractive_index_at_long_wavelengths": 2.84, "electronic_permittivity": 8.05, "refractive_index_at_589_nm": 3.05, "refractive_index_at_589_nm_by_polarisation": {"across c": 2.97, "along c": 3.19}, "birefringence_at_long_wavelengths": 0.067, "birefringence_at_589_nm": 0.222, "abbe_number": null, "onset_of_direct_absorption_at_1_per_μm_eV": 0.89, "onset_above_band_gap_eV": 0.02, "onset_of_direct_absorption_at_10_per_μm_eV": 2.1, "direct_absorption_at_589_nm_per_μm": 10, "efficiency_of_an_ideal_solar_cell_0.5_μm_thick_by_direct_absorption_percent": 27.5}, "structure": {"cell": {"a": 5.858, "c": 12.118}, "sites": [["Ag", "4d", 0, 0.5, 0.25], ["Cd", "2a", 0, 0, 0], ["Ge", "2b", 0, 0, 0.5], ["Se", "8i", 0.2286, 0.2286, 0.3811]], "relaxed_in": "r²SCAN+rVV10", "starting_structure": "a calculated one, made by putting other elements into a structure from the Materials Project or the Crystallography Open Database and relaxing it with the learned potential PET-OMat"}, "ground_state": {"method": "r²SCAN+rVV10", "program": "dft", "energy_above_hull_meV_per_atom": 21, "magnetic_order": "none"}, "notes_on_the_results": {"notes": ["Every transition is moved up by 0.60 eV, which makes the least direct gap 0.87 eV, as in HSE06. That is also its band gap.", "The transition across r²SCAN+rVV10's least direct gap, at Γ, is allowed: its Kane energy 2|p|²/m is 3.7 eV, as a mean over polarisations (5.6 across c and 0.00 along c). That is summed over the 2 transitions within about 0.03 eV of the lowest.", "Some polarisation reaches 1 per μm at 0.88 eV, and at 1.22 eV all of them do, a spread of 0.34 eV. By axis, it is first reached at 0.88 eV across c and 1.22 eV along c.", "Up to 8 eV, the mean ε₂, smoothed, has peaks of 4.4 at 2.7 eV, 7.4 at 4.5 eV, 8.6 at 5.3 eV and 7.8 at 7.3 eV.", "Light of 589 nm lies above the direct gap, so the index there is the real part of a complex one, which we haven't tested and which can change fast with the wavelength. The mean index doesn't rise from 656 nm to 486, where it is 2.98 and 2.91, so it has no Abbe number.", "Sunlight (AM1.5G) offers 52.1 mA/cm² above the band gap of 0.87 eV, of which a film 500 nm thick on a mirror, with no reflection at its front, absorbs 50.7. With only the radiative loss of a perfect absorber with that gap, a film's efficiency would be 27.5%. That is as uncertain as the absorption near the edge.", "The shift exceeds the gap that it corrects, so the strength of the absorption near the edge is uncertain.", "Spin–orbit coupling, which is left out, narrows the least direct gap by 0.09 eV, and may move the onsets by as much."]}, "run_times": {"this_property": ["HSE06 single point with band energies, 2 runs (8 atoms, 75 k-points): 34 s (bands at 2 k-points) and 59 s (bands at 3 k-points) on 16 vCPUs (AMD EPYC).", "HSE06 single point (8 atoms, 75 k-points): 41 s on 16 vCPUs (AMD EPYC).", "r²SCAN+rVV10 single point with independent-particle optics, 2 runs (8 atoms, 147 k-points): 17 s (1 k-point for the optics, 11 empty bands) and 90 s (39 empty bands) on 4 vCPUs (AMD EPYC).", "Together these used 43 vCPU-minutes."]}}